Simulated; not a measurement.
{"film": "Mo3Si", "face": "Mo₃Si(110)", "precursor": "Mo(CO)6", "co_reactants": ["SiCl4", "H2"], "about": "A calculated cycle of thermal atomic layer deposition (ALD), in growth on one face of the film itself, so it says nothing of nucleation on another material. Its values are calculated, and use a measurement only where they say so. The precursor and the process may never have been tried, and volatility wasn't calculated. * marks an adsorbed species, (g) a gas and (s) a solid. Formulas show which atoms are joined, and no multiple bonds.", "caveat": "In rev-vdW-DF2's tests of this slab with Cl, CO and an adatom, a finer k-mesh than the energies' moved an energy of adsorption by up to 0.008 eV (0.5%), a wider cell (where the site was the same) by 0.005 eV (0.3%), and more held layers by 0.05 eV (3.1%), where the percentages are of those energies' mean size.", "series": ["Thermal ALD on Mo₃Si(110) with SiCl4 and then H2, in which the metal's precursor changes", "Thermal ALD on Mo₃Si(110) from Mo(CO)6, in which the co-reactant changes", "Thermal ALD from Mo(CO)6 and SiCl4 and then H2, in which the film or its face changes"], "conditions": "Mo(CO)6 at 10 Pa for 2 s, then SiCl4 at 100 Pa for 10 s, then H2 at 100 Pa for 10 s, each followed by 5 s in vacuum.", "method": {"slab": "The slab was cut from the crystal at rev-vdW-DF2's lattice (a = 4.891 Å), and is 6.7 Å thick, with its lowest 44% of atoms held and Si outermost. In rev-vdW-DF2 it had the lowest surface energy of 15 endings of 5 low-index faces that aren't polar, each in its smallest cell, at chemical potentials midway between those of the film's equilibria with its two neighbouring solids.", "dft": "Plane-wave PAW DFT in our DFT code. Each adsorbed fragment and each step was calculated alone on a slab about 11 to 14 Å wide. Learned potentials proposed poses and paths, and rev-vdW-DF2 gave the structures and the adsorbates' harmonic vibrations. r²SCAN+rVV10, optB88-vdW and RPBE are single points on those. optB88-vdW is close kin to rev-vdW-DF2, so their agreement shows little. RPBE has no dispersion, and can leave a molecule unbound on those structures, which acts as a false barrier to its landing, so its kinetics means little for bulky precursors.", "network": "The steps were listed by rule: the loss of each ligand, the scissions of small fragments, chosen transfers of H and of ligands, and the ways to volatile products. A step outside that list may be faster. A metal complex or silane that any of our cycles doses is taken only in the pose in which it lands, even where a step makes it on the face. Some have a form that is lower by 0.2 to about 2 eV, so such a step can be far too slow. No step here joins C* to C2*, which can matter. ", "rates": "Harmonic transition-state theory, on the adsorbates' own modes less a saddle's lowest, with those under 50 cm⁻¹ raised to that, and ideal gases with their full entropy. There's no tunnelling, and equivalent paths count once. Diffusion and a molecule's landing in its adsorbed state are assumed to have no barrier. An atom joins or leaves a solid, with no barrier, as a bare adatom. On a flat face a lone one usually lies well above the solid, so the last ligand may leave more easily at a real step or island. A metal atom can also do so with one of the face's O, as at a kink, and in a further run with one halogen. Either can give etching, which may or may not be real. Where DFT's layers of a compound film's own elements, or of Al or Zn, gather into islands, atoms also pass straight between those and the solids, which can speed etching as well as growth, though a step's values are a lone adatom's. Other atoms first have to leave theirs.", "simulation": "Our own mean-field rate equations, with 15 sites a nm² and nothing fitted to measurements, ran from the clean face for up to 100 cycles. Residues can go on building up for thousands, so even a growth that isn't marked as still changing may later fall, or stop. By-products never return, one with a metal, Si or B but no C or H leaves no faster than its vapour pressure in that functional allows (where it isn't also a reactant, and the calculated solids and 100 Pa of O2 can make it up; RPBE's is often many powers of ten above the others', and can give false etching), and the face keeps its structure. In a cycle, residues stay on top and block the face, and a solid that their chemical potentials favour is only noted. The precursor was also run by itself, on the steps that all its cycles on this face share, and once more with its metal's carbides, nitrides, oxides and phosphides free to grow and one atomic layer of the film within reach. Any carbon of its own can also become graphite, with no barrier, in a third such run, and in no other. In those three its own O, and its N except on a nitride, are crowded as its other fragments are. No other solid has a surface of its own, so the model can miss the growth of an oxide that ends a real window. The cycles ended sooner only where they repeated exactly, or were very slow to integrate. Any others are marked as still changing if their deposit varied by over 5% plus 0.005 atoms a nm² in the last 30, unless they swing. A swing's mean can depend on the time steps. The metal and each calculated compound of the film's two elements can grow, with no barrier to nucleation or to mixing, though a bare metal atom reaches a compound only through its pure solid, and one atomic layer of the earlier film can react in each cycle, or in the whole of a reactant's run by itself. Many windows rest on that depth. Si or B that nothing takes up stays adsorbed, so its dose limits itself by assumption. Bare foreign adatoms that are under 1e-20 a site name no solid, unless the face also holds islands of them, or bare carbon chains.", "crowding": "A fragment's binding weakens as in DFT's layers of it, or of one with the same two or more atoms other than H, and steeply beyond the densest, which a small cell can make too sharp for a large ligand. Any other, and NH3, is raised by the layer's spreading pressure times its van der Waals footprint, and if it's volatile by at most its binding. Any attraction in DFT's layers is left out, unless single atoms gather into islands. A gas with a calculated vapour pressure counts as volatile above 1e-4 Pa, a sharp switch that can itself start or stop the growth. Only this cycle's own layers lend their curves, so another cycle on this face may crowd the same fragment differently. A molecule that may lie on top of the layer takes almost no room, so one that evaporates slowly can pile up past a layer. A metal complex's saddle is raised as its reactants are, and any other by the mean of its two sides. There are no hydrogen bonds between unlike species, so NH3 and H2O are hindered too much. In 5678 of our rev-vdW-DF2 calculations of a fragment or a saddle in a layer of another, made after this rule was chosen, the mean rise was 0.52 eV, and 0.80 eV by this rule, whose mean error was 0.50 eV (77% of the rises' mean size). 40% of those layers were of O, CO, Cl or F, and 75% on pure metals. A full layer can jam, since a step's products need their whole size in it, which can give a false lack of growth. Growth can be very sensitive to those sizes: making one residue 7% smaller cut one cycle's a hundredfold, and giving fragments that differ only in H their own sizes, in place of one, moved some onsets by over 200 K, in several functionals alike. The model also assumes that H crowds only H, that bare metal atoms crowd only each other, that a co-reactant's own O, N, halogen, Si, B, Al or Zn species crowd only each other (but for O beside a halide or oxide precursor), and that all the rest crowd each other. In DFT's layers those groups do crowd each other. The assumption stands in for a real layer's defects and for reactions on top of it, so the groups' amounts can add up to more than a real face holds. One further run has a single group."}, "checks_against_measurements": ["This model missed our pass mark against published processes (70% of each outcome right, and temperatures within 50 K, better than guessing their median and 75% in order). So did an earlier version, whose cases guided its changes. It ran at its own doses, on flat faces, and is fitted to no case, but wasn't built blind to any. Growth counted, self-limited or not, at any temperature that the paper tried, unless one foreign solid stayed favoured. The figures are rev-vdW-DF2's. Its new cases are too few for a pass. Of 6 processes that grew the metal, it grew it in 3, but all of those are just old cases with one more dose. In 6 that grew an oxide or a nitride, it grew no metal, but nothing else either. For 7 precursors, its temperatures of decomposition were a mean 219 K from the published ones (42% of the absolute temperature; +162 K with its sign), or 120 K (23%; +40 K) if their carbon can become graphite, against 85 K for guessing their median. Many of the published ones are only upper bounds, and one is disputed. On the old cases, which are no test of the changes, it grew the metal in 19 of the 24 that did (RPBE in 4, and rev-vdW-DF2 in 2 if every adsorbate crowds every other), and wrongly in 3 of the 11 that didn't. It was off by 78 K (16%; +58 K) in 18 lowest reported temperatures of growth, against 47 K for guessing, and by 267 K (50%; +255 K) in 8 of decomposition, or 126 K (24%; +37 K) with graphite, against 86 K. Temperatures outside 50 to 650 °C count as those ends, and without graphite 9 of the 15 precursors didn't decompose below 650 °C. Most of the processes that grew the metal burn the ligands of Ru, Rh or Ir, and none confirms the model's growth from a chloride, or of a silicide or an aluminide.", "Against the tabulated enthalpies of 26 whole reactions of 12 precursors (halides, carbonyls and RuO₄), for each molecule of precursor, the mean absolute error was 1.57 eV (47% of the mean size) in rev-vdW-DF2, 1.59 (47%) in r²SCAN+rVV10, 1.94 (57%) in optB88-vdW and 1.76 (52%) in RPBE. Every one was too far uphill in every method, so the methods' spread doesn't show this error. VASP repeated three of them in all but RPBE, and was a further 0.05 to 0.36 eV uphill (2% to 13% of the error). In rev-vdW-DF2, 93 differences between them of over 0.3 eV (5.1 on average) were 15% off, and 95% had the right sign. So rev-vdW-DF2 missed our pass mark (0.5 eV and 15%). For 3 that burn two precursors' ligands, the mean absolute error was 5.53 eV (8.9% of the mean size) in rev-vdW-DF2, 4.46 (7.1%) in r²SCAN+rVV10, 5.67 (9.1%) in optB88-vdW and 4.88 (7.8%) in RPBE. So rev-vdW-DF2 missed our pass mark (the same).", "Against 15 barriers of small molecules on Ru, Rh, Ir and NiAl, derived from measurements (three are those of functionals that match molecular beams, one of them RPBE), the mean absolute error was 0.41 eV (46% of the mean size) in rev-vdW-DF2, 0.50 (55%) in r²SCAN+rVV10, 0.35 (39%) in optB88-vdW and 0.16 (18%) in RPBE. On average rev-vdW-DF2 put the 7 from the gas 0.56 eV (77%) too low, the 5 splittings on the surface 0.29 eV (31%) too low and the 3 recombinations 0.28 eV (22%) too high. In rev-vdW-DF2, 29 differences between them of over 0.2 eV (0.87 on average) were 58% off, and 86% had the right sign. So rev-vdW-DF2 missed our pass mark (0.2 eV and 25%, with differences under 50% off and 85% right in sign). RPBE met it. Trends between faces are barely tested. No measured case had a halogen, a precursor or a large ligand, or was on Mo or a silicide.", "Against 9 binding energies of H, O and small molecules on Ru, Rh and Ir, derived from measurements, the mean absolute error was 0.33 eV (29% of the mean size) in rev-vdW-DF2, 0.49 (43%) in r²SCAN+rVV10, 0.33 (29%) in optB88-vdW and 0.29 (25%) in RPBE. In rev-vdW-DF2, all of them were too strong. RPBE's error is mostly that of NH₃ and two alkanes, which it binds too weakly or not at all. In rev-vdW-DF2, 7 differences between them of over 0.2 eV (0.61 on average) were 25% off, and 100% had the right sign. So rev-vdW-DF2 missed our pass mark (0.2 eV and 25%, with differences under 50% off and 85% right in sign). Trends between faces are barely tested. No measured case had a halogen, a precursor or a large ligand, or was on Mo or a compound."], "this_network": {"fragments": 61, "steps": {"with a saddle": 82, "with no saddle on their lowest proposed path": 4, "with an estimated top": 1, "dropped, since a fragment of theirs falls apart by itself": 1}, "layers": 16}, "how_steps_are_given": "Each functional's list is the reaction energy and the barrier (electronic, in eV), and log10 of the rate constant per second at 200, 300 and 400 °C. All are for the bare face, and count from reactants that lie apart, so crowding changes them. A rate is the constant times each reactant's coverage, and a landing's is for one site at its dose's pressure. The bonds and the prefactor are rev-vdW-DF2's, and the prefactor goes with the electronic barrier at 300 °C. The lists of fastest steps rank only scissions, chosen transfers and desorption, and not additions or most other reverse steps, which may be faster.", "cycle": {"simulation": "rev-vdW-DF2's at 400 °C", "outcome": "no growth of Mo3Si", "route": "A closed route for one unit of film, which doesn't run at any useful rate. It's pieced together from the commonest steps in any of that simulation's cycles, with a preference for taking up a co-reactant and for ordinary by-products.", "net": {"reaction": "3 Mo(CO)6(g) + SiCl4(g) + 2 H2(g) → Mo3Si(s) + 18 CO(g) + 4 HCl(g)", "electronic energy, and free energy at 200, 300 and 400 °C with each gas at 1 bar, in eV": {"rev-vdW-DF2": [16.95, 4.9, 2.6], "r²SCAN+rVV10": [17.56, 5.51, 3.21, 0.94], "optB88-vdW": [17.25, 5.21, 2.9, 0.63], "RPBE": [15.15, 3.1, 0.8, -1.47]}, "by_other_methods": {"about": "Enthalpy at 298 K, partly from measurement. The gases and the solid's free atoms are in each method, in Gaussians, with rev-vdW-DF2's vibrations. The atoms condense by their elements' measured enthalpies of sublimation (CRC Handbook, 2000), and a compound forms from its elements in rev-vdW-DF2. It has no spin–orbit coupling, whose lowering of a heavy atom would put deposition further downhill. No rate or simulation uses it. Against the tabulated enthalpies of 12 reductions of gaseous halides and oxides by H₂, the mean absolute error was 0.46 eV (20% of the mean size) in ωB97M-V, 0.55 (23%) in ωB97M(2) and 0.35 (15%) in CCSD(T). So ωB97M-V missed our pass mark (0.5 eV and 15%). On the 26 reactions by which the slabs' methods were checked, the mean absolute error was 0.72 eV (21% of the mean size) in ωB97M-V, 0.85 (25%) in ωB97M(2) and 0.32 (9.4%) in CCSD(T). On the 3 that burn ligands, the mean absolute error was 1.68 eV (2.7% of the mean size) in ωB97M-V, 1.68 (2.7%) in ωB97M(2) and 0.32 (2.1%) in CCSD(T) (on the 1 that gave a value). No scored case had Rh or Ir.", "enthalpy_at_25_°C_eV": {"CCSD(T)": 9.33, "ωB97M-V": 8.27, "ωB97M(2)": 10.84}}}, "doses": [{"dose": "Mo(CO)6", "sum": "3/4 Mo5Si3(s) + 3 Mo(CO)6(g) → 9/4 Mo3Si(s) + 18 CO(g)", "steps": [{"step": "Mo(CO)6(g) → Mo(CO)6*", "times": "3", "rev-vdW-DF2": [-0.39, 0.0, 3.7, 3.2, 2.9], "r²SCAN+rVV10": [-0.51, 0.0, 3.7, 3.7, 3.6], "optB88-vdW": [-0.53, 0.0, 3.7, 3.7, 3.6], "RPBE": [0.34, 0.34, -4.1, -3.2, -2.6]}, {"step": "Mo(CO)6* → Mo(CO)5* + CO*", "times": "3", "rev-vdW-DF2": [-2.21, 4.9, 6.1, 7.0], "r²SCAN+rVV10": [-2.17, 0.8, 3.9, 5.3, 6.3], "optB88-vdW": [-1.93, 4.1, 5.4, 6.4], "RPBE": [-1.06, 1.68, -5.4, -2.4, -0.3], "bonds_at_the_saddle": "Mo–C 2.46 Å", "log10_prefactor": 12.4}, {"step": "Mo(CO)5* → Mo(CO)4* + CO*", "times": "3", "rev-vdW-DF2": [-0.89, 0.28, 9.7, 10.3, 10.7], "r²SCAN+rVV10": [-0.93, 0.26, 10.0, 10.5, 10.9], "optB88-vdW": [-0.97, 0.21, 10.5, 10.9, 11.2], "RPBE": [-1.26, 0.05, 12.2, 12.3, 12.4], "bonds_at_the_saddle": "Mo–C 2.94 Å", "log10_prefactor": 12.8}, {"step": "Mo(CO)4* → Mo(CO)3* + CO*", "times": "3", "note": "Its lowest proposed path had no saddle. Any further barrier is the height of a pose on that path over the lowest one.", "rev-vdW-DF2": [-0.82, 8.8, 9.4, 9.8], "r²SCAN+rVV10": [-0.82, 0.36, 8.5, 9.1, 9.6], "optB88-vdW": [-0.74, 0.4, 8.1, 8.8, 9.3], "RPBE": [-0.69, 0.54, 6.5, 7.5, 8.2], "log10_prefactor": 12.3}, {"step": "Mo(CO)3* → Mo(CO)2* + CO*", "times": "3", "rev-vdW-DF2": [0.25, 0.51, 7.1, 8.0, 8.7], "r²SCAN+rVV10": [0.32, 0.54, 6.8, 7.8, 8.5], "optB88-vdW": [0.25, 0.53, 6.9, 7.8, 8.5], "RPBE": [0.24, 0.67, 5.4, 6.6, 7.4], "bonds_at_the_saddle": "Mo–O 2.77 Å", "log10_prefactor": 12.5}, {"step": "Mo(CO)2* → Mo(CO)* + CO*", "times": "3", "note": "Its lowest proposed path had no saddle. Any further barrier is the height of a pose on that path over the lowest one.", "rev-vdW-DF2": [0.11, 8.0, 8.8, 9.3], "r²SCAN+rVV10": [0.18, 0.45, 7.7, 8.5, 9.1], "optB88-vdW": [0.11, 0.44, 7.8, 8.5, 9.1], "RPBE": [0.12, 0.58, 6.2, 7.3, 8.0], "log10_prefactor": 12.4}, {"step": "Mo(CO)* → Mo* + CO*", "times": "3", "rev-vdW-DF2": [0.11, 0.35, 8.3, 8.9, 9.4], "r²SCAN+rVV10": [0.14, 0.35, 8.3, 8.9, 9.4], "optB88-vdW": [0.13, 0.4, 7.9, 8.6, 9.1], "RPBE": [0.18, 0.57, 6.0, 7.0, 7.7], "bonds_at_the_saddle": "Mo–O 2.65 Å", "log10_prefactor": 12.0}, {"step": "3/4 Mo5Si3(s) → 5/4 Mo3Si(s) + Si*", "reaction_energy_eV": {"rev-vdW-DF2": 0.36, "r²SCAN+rVV10": 0.43, "optB88-vdW": 0.37, "RPBE": 0.46}}, {"step": "CO* → CO(g)", "times": "18", "rev-vdW-DF2": [1.69, 1.69, -1.4, 1.5, 3.6], "r²SCAN+rVV10": [1.72, 1.72, -1.8, 1.2, 3.3], "optB88-vdW": [1.66, 1.66, -1.1, 1.8, 3.8], "RPBE": [1.3, 1.3, 2.7, 4.9, 6.5], "log10_prefactor": 16.3}, {"step": "Mo* → Mo(s)", "times": "3", "reaction_energy_eV": {"rev-vdW-DF2": -1.19, "r²SCAN+rVV10": -1.27, "optB88-vdW": -1.19, "RPBE": -1.09}}, {"step": "3 Mo(s) + Si* → Mo3Si(s)", "reaction_energy_eV": {"rev-vdW-DF2": -0.87, "r²SCAN+rVV10": -1.03, "optB88-vdW": -0.8, "RPBE": -0.95}}]}, {"dose": "SiCl4", "sum": "5/4 Mo3Si(s) + SiCl4(g) → 3/4 Mo5Si3(s) + 4 Cl*", "steps": [{"step": "SiCl4(g) → SiCl4*", "rev-vdW-DF2": [-0.43, 0.0, 4.8, 4.8, 4.7], "r²SCAN+rVV10": [-0.47, 0.0, 4.8, 4.8, 4.7], "optB88-vdW": [-0.54, 0.0, 4.8, 4.8, 4.7], "RPBE": [0.3, 0.3, -1.7, -0.9, -0.3]}, {"step": "SiCl4* → SiCl3* + Cl*", "note": "Its top is the highest of several saddles.", "rev-vdW-DF2": [-1.21, 0.26, 9.4, 9.9, 10.2], "r²SCAN+rVV10": [-1.04, 0.35, 8.4, 9.1, 9.5], "optB88-vdW": [-1.14, 8.7, 9.3, 9.7], "RPBE": [-0.78, 0.62, 5.5, 6.7, 7.5], "bonds_at_the_saddle": "Si–Cl 2.14 Å", "log10_prefactor": 12.2}, {"step": "SiCl3* → SiCl2* + Cl*", "rev-vdW-DF2": [0.09, 9.5, 10.1, 10.6], "r²SCAN+rVV10": [0.09, 8.7, 9.4, 10.0], "optB88-vdW": [0.14, 0.35, 9.3, 10.0, 10.4], "RPBE": [0.15, 0.45, 8.3, 9.2, 9.7], "bonds_at_the_saddle": "Si–Cl 3.01 Å", "log10_prefactor": 13.1}, {"step": "SiCl2* → SiCl* + Cl*", "rev-vdW-DF2": [0.01, 8.3, 9.1, 9.6], "r²SCAN+rVV10": [-0.02, 0.46, 7.8, 8.7, 9.3], "optB88-vdW": [0.05, 0.44, 8.1, 8.9, 9.5], "RPBE": [-0.03, 0.31, 9.5, 10.0, 10.4], "bonds_at_the_saddle": "Cl–Si 2.25 Å", "log10_prefactor": 12.7}, {"step": "SiCl* → Cl* + Si*", "rev-vdW-DF2": [-0.14, 0.24, 10.0, 10.4, 10.7], "r²SCAN+rVV10": [-0.07, 0.36, 8.7, 9.3, 9.8], "optB88-vdW": [-0.07, 0.27, 9.6, 10.1, 10.5], "RPBE": [0.12, 0.39, 8.4, 9.1, 9.6], "bonds_at_the_saddle": "Si–Cl 2.30 Å", "log10_prefactor": 12.5}, {"step": "5/4 Mo3Si(s) + Si* → 3/4 Mo5Si3(s)", "reaction_energy_eV": {"rev-vdW-DF2": -0.36, "r²SCAN+rVV10": -0.43, "optB88-vdW": -0.37, "RPBE": -0.46}}]}, {"dose": "H2", "sum": "2 H2(g) + 4 Cl* → 4 HCl(g)", "steps": [{"step": "H2(g) → H2*", "times": "2", "rev-vdW-DF2": [-0.38, 0.0, 5.8, 5.7, 5.7], "r²SCAN+rVV10": [-0.45, 0.0, 5.8, 5.7, 5.7], "optB88-vdW": [-0.32, 0.0, 5.8, 5.7, 5.7], "RPBE": [-0.16, 0.0, 4.8, 4.7, 4.7]}, {"step": "H2* → 2 H*", "times": "2", "rev-vdW-DF2": [0.2, 0.24, 10.7, 11.1, 11.3], "r²SCAN+rVV10": [0.16, 0.26, 11.1, 11.4, 11.6], "optB88-vdW": [0.27, 0.27, 9.9, 10.4, 10.7], "RPBE": [0.3, 0.3, 9.7, 10.2, 10.6], "bonds_at_the_saddle": "H–H 1.39 Å", "log10_prefactor": 13.2}, {"step": "Cl* + H* → HCl*", "times": "4", "rev-vdW-DF2": [0.87, 0.92, 4.7, 6.5, 7.7], "r²SCAN+rVV10": [0.9, 0.96, 4.3, 6.1, 7.4], "optB88-vdW": [0.83, 0.88, 5.1, 6.8, 8.0], "RPBE": [0.72, 0.74, 6.5, 8.0, 9.1], "bonds_at_the_saddle": "Cl–H 1.33 Å", "log10_prefactor": 14.6}, {"step": "HCl* → HCl(g)", "times": "4", "rev-vdW-DF2": [0.29, 0.29, 11.6, 12.0, 12.2], "r²SCAN+rVV10": [0.32, 0.32, 11.2, 11.7, 12.0], "optB88-vdW": [0.3, 0.3, 11.5, 11.9, 12.2], "RPBE": [-0.12, 0.0, 13.0, 13.1, 13.1], "log10_prefactor": 14.5}]}]}, "competing_reactions": {"fastest_steps_of_each_reactant_and_ligand": {"Mo(CO)6*": [{"step": "Mo(CO)6* → Mo(CO)6(g)", "rev-vdW-DF2": [0.39, 0.39, 13.0, 13.1, 13.1], "r²SCAN+rVV10": [0.51, 0.51, 11.7, 12.5, 13.0], "optB88-vdW": [0.53, 0.53, 11.5, 12.3, 12.8], "RPBE": [-0.34, 0.0, 13.0, 13.1, 13.1], "log10_prefactor": 16.5}, {"step": "Mo(CO)6* → Mo(CO)5* + CO*", "values": "as above"}], "SiCl4*": [{"step": "SiCl4* → SiCl4(g)", "rev-vdW-DF2": [0.43, 0.43, 11.7, 12.3, 12.7], "r²SCAN+rVV10": [0.47, 0.47, 11.3, 11.9, 12.4], "optB88-vdW": [0.54, 0.54, 10.6, 11.3, 11.9], "RPBE": [-0.3, 0.0, 13.0, 13.1, 13.1], "log10_prefactor": 16.1}, {"step": "SiCl4* → SiCl3* + Cl*", "values": "as above"}], "H2*": [{"step": "H2* → H2(g)", "rev-vdW-DF2": [0.38, 0.38, 11.6, 12.2, 12.5], "r²SCAN+rVV10": [0.45, 0.45, 10.9, 11.5, 12.0], "optB88-vdW": [0.32, 0.32, 12.2, 12.6, 12.9], "RPBE": [0.16, 0.16, 13.0, 13.1, 13.1], "log10_prefactor": 15.5}, {"step": "H2* → 2 H*", "values": "as above"}], "CO*": [{"step": "CO* → CO(g)", "values": "as above"}, {"step": "CO* → C* + O*", "rev-vdW-DF2": [0.68, 2.01, -8.8, -5.2, -2.6], "r²SCAN+rVV10": [0.72, 2.09, -9.7, -5.9, -3.3], "optB88-vdW": [0.7, 2.04, -9.1, -5.4, -2.8], "RPBE": [1.06, 2.32, -12.1, -7.9, -5.0], "bonds_at_the_saddle": "C–O 1.88 Å", "log10_prefactor": 12.5}]}, "the_precursor_alone": {"about": "One dose and purge of the precursor on the clean face at 400 °C, in rev-vdW-DF2's simulation.", "gases_given_off_less_taken_up_per_nm2": {"CO(g)": 0.092, "Mo(CO)6(g)": -0.015}, "left_on_each_nm2": {}, "one_of_its_routes": "Mo(CO)6(g) → Mo(s) + 6 CO(g)", "steps": [{"step": "Mo(CO)6(g) → Mo(CO)6*", "values": "as above"}, {"step": "Mo(CO)6* → Mo(CO)5* + CO*", "values": "as above"}, {"step": "Mo(CO)5* → Mo(CO)4* + CO*", "values": "as above"}, {"step": "Mo(CO)4* → Mo(CO)3* + CO*", "values": "as above"}, {"step": "Mo(CO)3* → Mo(CO)2* + CO*", "values": "as above"}, {"step": "Mo(CO)2* → Mo(CO)* + CO*", "values": "as above"}, {"step": "Mo(CO)* → Mo* + CO*", "values": "as above"}, {"step": "CO* → CO(g)", "times": "6", "values": "as above"}, {"step": "Mo* → Mo(s)", "values": "as above"}]}, "by_thermodynamics": {"about": "Each reactant's most favourable overall reaction by itself or with the film, whatever its rate, among the calculated solids and this network's gases, by rev-vdW-DF2's free energy at 300 °C.", "Mo(CO)6": {"reaction": "9/2 Mo3Si(s) + Mo(CO)6(g) → 1/2 Mo5Si3(s) + 6 Mo2C(s) + 3 SiO2(s)", "electronic energy, and free energy at 200, 300 and 400 °C with each gas at 1 bar, in eV": {"rev-vdW-DF2": [-16.12, -14.36, -13.98, -13.6], "r²SCAN+rVV10": [-16.93, -15.17, -14.79, -14.42], "optB88-vdW": [-16.72, -14.96, -14.59, -14.21], "RPBE": [-11.7, -9.94, -9.56, -9.18]}, "agreement": "The functionals agree on the sign at 300 °C, where they differ by up to 5.23 eV, or 40% of its mean size."}, "SiCl4": "none", "H2": "none"}, "decomposition_in_the_gas": {"method": "Single points in Gaussian bases in our DFT code, on PBE0-D3(BJ) structures, for the single steps that a search with the learned potential OrbMol-v2 found likeliest. Saddles have transition-state theory's rates, and bonds that break without one a ceiling, from rejoining at every collision. The rates are for 10 Pa of the vapour in 100 Pa of N2, and are forward ones alone, so less is lost where the products rejoin. Surfaces, chains and routes of several steps aren't counted, and can be far faster. Against 5 measured rates of silanes' and aluminium alkyls' eliminations at high pressure, the rates were off by a mean factor of 18.1 in ωB97M-V, 19.8 in PBE0-D3(BJ) and 86.0 in r²SCAN-D4. As free-energy barriers, in ωB97M-V, 8 differences between them of over 0.2 eV (0.68 on average) were 29% off, and 100% had the right sign. So ωB97M-V missed our pass mark (tenfold, with differences under 50% off and 85% right in sign). No transition metal's rate was checked, nor the slowing at low pressure. These rates aren't in the simulation.", "Mo(CO)6": {"fastest_at_400_°C": "Mo(CO)6 → Mo(CO)5 + CO", "log10 of a ceiling on the calculated channels' forward rate per second at 200, 300 and 400 °C": {"ωB97M-V": [1.6, 4.4, 5.6], "PBE0-D3(BJ)": [0.0, 3.2, 5.1], "r²SCAN-D4": [0.0, 3.2, 5.1], "ωB97M(2)": [0.3, 3.5, 5.2], "CCSD(T)": [1.2, 4.1, 5.5]}}, "SiCl4": {"fastest_at_400_°C": "SiCl4 → SiCl3 + Cl", "log10 of a ceiling on the calculated channels' forward rate per second at 200, 300 and 400 °C": {"ωB97M-V": [-33.7, -25.2, -19.3], "PBE0-D3(BJ)": [-31.8, -23.6, -18.0], "r²SCAN-D4": [-31.6, -23.5, -17.9], "ωB97M(2)": [-33.3, -24.9, -19.1], "CCSD(T)": [-32.7, -24.4, -18.6]}}, "H2": {"fastest_at_400_°C": "H2 → 2 H", "log10 of a ceiling on the calculated channels' forward rate per second at 200, 300 and 400 °C": {"ωB97M-V": [-39.8, -31.6, -25.8], "PBE0-D3(BJ)": [-38.0, -30.1, -24.5], "r²SCAN-D4": [-39.4, -31.3, -25.6], "ωB97M(2)": [-39.8, -31.6, -25.8], "CCSD(T)": [-40.2, -31.9, -26.1]}}}}, "simulated_growth": {"about": "Simulated every 25 °C. Growth is the metal's atoms a nm² in the last cycle, and counts from 0.15. It's unlimited, as in chemical vapour deposition, if it's over 30 or if a dose of the precursor by itself still deposits over a quarter as much after 200 to 1,900 s of it, on the shared steps, which lack any traps or routes that this cycle's add. That deposit may then still be changing, by tenfold or more. What one reactant deposits otherwise is named at about that share, and etching is a net loss of the metal. Such rates assume an endless supply of gas. Self-limited growth needn't be saturated, since the cycle may clear the residues that stop a reactant by itself. A window is where growth is self-limited, the metal's share of the deposit is within 9 at.% of the film's, the precursor doesn't go on depositing with its residues, and no foreign solid is named. One is named only if it's favoured at the end of every dose (in unlimited growth, of the precursor's), among the elements and the incomplete set of compounds, nearly all binary, that were calculated. The face also has to hold over one atom a nm² of each of its foreign elements, even if only in whole ligands, so a solid may be favoured within a window too. Of several, the one that gains most for each of its atoms is named, though another may be more stable. All four functionals put every checked deposition from a halide, a carbonyl or RuO4 too far uphill, by about half of its enthalpy's mean size, so a lack of growth, or etching, may be false even where they agree.", "doubt": "Any metal from the precursor by itself grows at this compound face's rates, though it would soon cover the face, so such growth may be false. The precursor's carbon has no sink in the model's main runs, so any that stays shuts the face, and limits the growth by assumption. A lack of deposition by the precursor alone, or a window's upper end, is therefore no sign that it's stable. In the other limit, if its carbon can also become graphite with no barrier, which may be too easy, the precursor alone still stops up to 650 °C in rev-vdW-DF2. Other residues, or fragments that don't reach bare C, can still shut the face, so that is no sign of stability either. ", "rev-vdW-DF2": {"outcomes": {"50 to 450 °C": "no growth of Mo3Si", "475 to 575 °C": "etching", "600 to 650 °C": "etching; a dose converts or removes nearly all of the main solid within reach, so the amounts may depend on that assumed depth"}, "°C": [100, 150, 200, 250, 300, 350, 400], "Mo in a cycle": [0, 0, 0, 0, 0.005, 0.0092, 0.015], "Si in a cycle": [0, 0, 0, 0.0051, 0.01, 0.014, 0.0074], "Mo from the precursor alone, with no sink for its carbon": [0, 0, 0, 0, 0.005, 0.0091, 0.015], "Mo from the precursor alone, if its residues can form solids, and its carbon graphite, with no barrier": [0, 0, 0, 0, 0.005, 0.0091, 0.015], "C left in broken ligands by its first dose": [0, 0, 0, 0, 0, 0, 0], "at_400_°C_where_the_cycles_give_no_growth": {"left_on_each_nm2": {"Si*": 0.051}, "most_limiting_step": "Mo(CO)6* → Mo(CO)5* + CO*, in the dose and purge of Mo(CO)6. Its barrier on the bare face is 0.71 eV. Made ten times faster both ways, it raises the growth a few cycles later from 0.015 to 0.15, the most of 11 tried that pile up no residue. Over the last 20 of 200 more cycles the mean growth is 0.15 with that haste, and 0.015 without."}}, "r²SCAN+rVV10": {"outcomes": {"50 to 550 °C": "no growth of Mo3Si", "575 to 650 °C": "etching"}, "°C": [100, 150, 200, 250, 300, 350, 400], "Mo in a cycle": [0, 0, 0, 0, 0.0092, 0.016, 0.025], "Si in a cycle": [0, 0, 0, 0.0098, 0.018, 0.032, 0.051], "Mo from the precursor alone, with no sink for its carbon": [0, 0, 0, 0, 0.0091, 0.016, 0.025], "Mo from the precursor alone, if its residues can form solids, and its carbon graphite, with no barrier": [0, 0, 0, 0, 0.0091, 0.016, 0.025], "still_changing_in_the_last_cycle": "100 °C", "C left in broken ligands by its first dose": [0, 0, 0, 0, 0, 0, 0], "at_400_°C_where_the_cycles_give_no_growth": {"left_on_each_nm2": {"Si*": 5.1}, "most_limiting_step": "Mo(CO)6* → Mo(CO)5* + CO*, in the dose and purge of Mo(CO)6. Its barrier on the bare face is 0.80 eV. Made ten times faster both ways, it raises the growth a few cycles later from 0.025 to 0.25, the most of 11 tried that pile up no residue. Over the last 20 of 200 more cycles the mean growth is 0.25 with that haste, and 0.025 without."}}, "optB88-vdW": {"outcomes": {"50 to 450 °C": "no growth of Mo3Si", "475 to 525 °C": "etching", "550 to 650 °C": "etching; a dose converts or removes nearly all of the main solid within reach, so the amounts may depend on that assumed depth"}, "°C": [100, 150, 200, 250, 300, 350, 400], "Mo in a cycle": [0, 0, 0.0052, 0.01, 0.018, 0.029, 0.041], "Si in a cycle": [0.045, 0, 0.01, 0.02, 0.032, 0.015, 0.012], "Mo from the precursor alone, with no sink for its carbon": [0, 0, 0.005, 0.01, 0.018, 0.029, 0.044], "Mo from the precursor alone, if its residues can form solids, and its carbon graphite, with no barrier": [0, 0, 0.005, 0.01, 0.018, 0.029, 0.044], "C left in broken ligands by its first dose": [0, 0, 0, 0, 0, 0, 0], "at_400_°C_where_the_cycles_give_no_growth": {"left_on_each_nm2": {}, "most_limiting_step": "Mo(CO)6* → Mo(CO)5* + CO*, in the dose and purge of Mo(CO)6. Its barrier on the bare face is 0.79 eV. Made ten times faster both ways, it raises the growth a few cycles later from 0.041 to 0.44, the most of 12 tried that pile up no residue. Over the last 20 of 200 more cycles the mean growth is 0.44 with that haste, and 0.041 without."}}, "RPBE": {"outcomes": {"50 to 650 °C": "no growth of Mo3Si"}, "°C": [100, 150, 200, 250, 300, 350, 400], "Mo in a cycle": [0, 0, 0, 0, 0, 0, 0], "Si in a cycle": [0, 0, 0, 0, 0, 0, 0], "Mo from the precursor alone, with no sink for its carbon": [0, 0, 0, 0, 0, 0, 0], "Mo from the precursor alone, if its residues can form solids, and its carbon graphite, with no barrier": [0, 0, 0, 0, 0, 0, 0], "where_the_film_loses_almost_only_Si,_which_can't_last": "600 to 650 °C", "C left in broken ligands by its first dose": [0, 0, 0, 0, 0, 0, 0], "at_400_°C_where_the_cycles_give_no_growth": {"left_on_each_nm2": {}, "most_limiting_step": "None was confirmed. Making SiCl4* → SiCl3* + Cl* ten times faster both ways raises the growth a few cycles later from 3.6e-05 to 0.00028, the most of 4 tried that pile up no residue, but that gain fades. Over the last 20 of 200 more cycles the mean growth is 1e-05 with that haste, and 2e-05 without. No other step was followed so long."}}, "rev-vdW-DF2, if every adsorbate crowds every other": {"50 to 450 °C": "no growth of Mo3Si", "475 to 575 °C": "etching", "600 to 650 °C": "etching; a dose converts or removes nearly all of the main solid within reach, so the amounts may depend on that assumed depth"}, "rev-vdW-DF2, if a metal atom can join or leave the film with one halogen, as at a kink": {"50 to 450 °C": "no growth of Mo3Si", "475 to 575 °C": "etching", "600 to 650 °C": "etching; a dose converts or removes nearly all of the main solid within reach, so the amounts may depend on that assumed depth"}}, "one_simulated_cycle": {"about": "Cycle 21 of rev-vdW-DF2's simulation at 400 °C, on each nm². Only the largest amounts are given.", "doses": [{"dose": "Mo(CO)6", "gases_given_off_less_taken_up": {"CO(g)": 0.092, "Mo(CO)6(g)": -0.015}, "left_after_its_purge": {"Si*": 0.051}, "change_in_solids": {}}, {"dose": "SiCl4", "gases_given_off_less_taken_up": {"SiCl4(g)": -3.0, "SiCl2(g)": 3.0}, "left_after_its_purge": {"Cl*": 5.9}, "change_in_solids": {"Mo3Si(s)": -0.074, "Mo5Si3(s)": 0.04}}, {"dose": "H2", "gases_given_off_less_taken_up": {"HCl(g)": 5.9, "H2(g)": -3.0}, "left_after_its_purge": {"Si*": 0.051}, "change_in_solids": {"Mo3Si(s)": 0.065, "Mo5Si3(s)": -0.034}}]}, "simulated_window_up_to_400_°C": {"rev-vdW-DF2": "none", "r²SCAN+rVV10": "none", "optB88-vdW": "none", "RPBE": "none", "agreement": "No functional has one.", "rev-vdW-DF2, if every adsorbate crowds every other": "none", "rev-vdW-DF2, if a metal atom can join or leave the film with one halogen, as at a kink": "none"}}